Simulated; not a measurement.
{"formula": "Sc2Ni4Al3", "space_group": "Cmce", "property": "optical response and colour of a metal", "method": {"name": "r²SCAN", "program": "dft", "known_error": "In our tests on 21 metals, its reflectance near 633 nm missed the measured one by 4 percentage points in the median, but by 19 to 28 in copper, TiN and AuAl₂, and in an earlier test by 38 in VN."}, "notes": ["The spectrum is that of independent particles, without local fields or spin–orbit coupling. The free electrons' damping isn't calculated, but taken as 0.1 eV. The transitions between bands are smeared by 0.1 eV, and their lifetimes, which would smooth peaks and dips, are left out.", "A reflectance is a flat surface's at normal incidence, and the colour is that of its mirror reflection in daylight. They and ε are means over polarisations. The film is free-standing and has that mean ε, and the sunlight is AM1.5G. The sphere is far smaller than the wavelength, and a value for a range is a mean over photon energy.", "The lowest plasmon is taken as the first energy at which ε₁ rises through zero with an ε₂ under 2, or under 5 if that zero is sharp. The strongest peak of energy loss can lie far higher. Over 8 eV ε₁ often grazes zero, so the plasmon can be many eV wide, and another zero could have counted. Its energy hasn't been tested against measurement."], "values": {"unscreened_plasma_energy_of_free_electrons_eV": 3.57, "least_unscreened_plasma_energy_over_polarisations_eV": 3.02, "polarisation_of_plasmon_and_onset": "along b", "lowest_plasmon_eV": 15.13, "interband_onset_eV": null, "reflectance_percent": {"450 nm": 48, "550 nm": 54, "633 nm": 59, "650 nm": 59}, "permittivity_at_633_nm": {"ε1": -5.4, "ε2": 18}, "interband_ε2": {"0.5 eV": 90, "0.75 eV": 62, "1 eV": 37, "1.25 eV": 23, "1.5 eV": 21, "2 eV": 17, "3 eV": 11, "5 eV": 6.7}, "plasmonic_quality_−ε1/ε2_at_633_nm": 0.3, "colour_CIELAB": {"L*": 79, "a*": 1, "b*": 6, "C*": 6}, "sunlight_absorbed_by_an_opaque_piece_percent": 38, "daylight_through_a_10_nm_film_percent": 29, "width_of_hyperbolic_range_eV": 0.0, "absorption_of_a_small_sphere_in_water_um2_per_um3": {"400 to 700 nm": 19, "700 to 1350 nm": 5.6}, "mean_interband_ε2_from_800_to_2500_nm": 43}, "structure": {"cell": {"a": 5.24, "b": 14.736, "c": 6.68}, "sites": [["Sc", "8f", 0, 0.1019, 0.4121], ["Ni", "8e", 0.25, 0.4281, 0.25], ["Ni", "8f", 0, 0.1678, 0.0157], ["Al", "4a", 0, 0, 0], ["Al", "8e", 0.25, 0.263, 0.25]], "relaxed_in": "r²SCAN", "starting_structure": "a calculated one from the Alexandria database"}, "ground_state": {"method": "r²SCAN", "program": "dft", "energy_above_hull_meV_per_atom": 53, "magnetic_order": "none"}, "notes_on_the_results": {"notes": ["The free electrons' plasma energy is 3.57 eV (3.0 along a, 4.2 along b and 3.4 along c). The plasmon is given for light polarised along b, where the crystal conducts best. That polarisation's ε₁ first rises through zero at 2.77 eV, but with an ε₂ of 10 that is too damped to count as a plasmon. The lowest zero that is sharp, or has little loss, is the plasmon at 15.13 eV.", "For light polarised along b, the ε₂ of the transitions between bands is already over 1 at 0.3 eV, the lowest energy that is looked at, so no onset is given. A clear window, in which it stays under 1 just above the plasmon, is looked for only where the plasmon lies under 5 eV.", "The absorption of a small sphere of it in water has no strong, clear peak between 0.5 and 5 eV, but rises to 78 μm² per μm³ by 5 eV. The sphere's plasmon needs ε₁ near −3.5 and a small ε₂.", "From 2.78 eV to 3.40 eV, ε₁ is negative for one polarisation and positive for another, and that is the widest of several such stretches. But to count as hyperbolic it has to be larger in size than ε₂ in both, and no such range is 0.05 eV wide. Within that stretch it comes nearest at 3.16 eV, where ε is 0.85 + 12i along a, 1.7 + 11i along b and −1.6 + 10i along c."]}, "run_times": {"this_property": ["r²SCAN single point with independent-particle optics (18 atoms, 240 k-points, 120-point k-mesh for the optics, 245 bands, k·p interpolation between the k-points): 55 s on 16 vCPUs (AMD EPYC)."]}}